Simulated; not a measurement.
{"title": "H₂O breaking the last Si–O back bond of (*O)Si(OH)₃, with a neighbouring group of the surface as the proton's relay, on amorphous SiO₂ with 4.1 OH per nm² (after 1 H₂O), at site 2", "sort": "cleavage of the last back bond", "process": "chemical etching, by neutral molecules or atoms in a vacuum, with no ions, light or solvent", "equation": "(*O)Si(OH)₃ + H₂O(g) → *OH + Si(OH)₄(g)", "notation": "A star marks an atom that is bound to the rest of the solid, a dot a dangling bond, and (g) one molecule or atom in the gas.", "surface": "amorphous SiO₂ with 4.1 OH per nm². The surface had already been through (*O)₂Si(OH)₂ + H₂O(g) → (*O)Si(OH)₃ + *OH. Each earlier step gave the lowest such product that a search found, whatever its barrier. The values are those of this slab's site 2 alone, and a glass's other sites can differ widely, even with the same formula.", "molecules": ["H₂O, water"], "series": [{"series": "A molecule breaks one of a surface atom's bonds (the etchant: H₂O; the surface: amorphous SiO₂ with 4.1 OH per nm²; the site: 2; the bond: to *O (a back bond); the atom's end groups: (OH)₃; the atom's bonds to the solid: 1; the earlier steps: 1 × H₂O)", "what_changes": "the proton's relay", "here": "a group of the surface"}, {"series": "A molecule breaks one of a surface atom's bonds (the etchant: H₂O; the proton's relay: a group of the surface; the atom's end groups: (OH)₃; the atom's bonds to the solid: 1; the earlier steps: 1 × H₂O; the kind of bond: one to the solid)", "what_changes": "the surface and its site", "here": "amorphous SiO₂ with 4.1 OH per nm²; site 2; (*O)Si(OH)₃; bond to *O (a back bond)"}, {"series": "A molecule breaks one of a surface atom's bonds (the etchant: H₂O; the proton's relay: a group of the surface; the surface: amorphous SiO₂ with 4.1 OH per nm²; the site: 2; the atom's end groups at first: (OH)₂; the kind of bond: one to the solid; the earlier steps' gas: H₂O)", "what_changes": "the number of earlier steps on that atom", "here": "1, (*O)Si(OH)₃, bond to *O (a back bond)"}], "method": {"slab": "The slab was cut from a glass that the learned potential PET-MAD-S 1.6 quenched from the melt, and that r²SCAN+rVV10 relaxed to zero stress. Its lower part is held, and the cut bonds there are capped with H or OH. That potential chose which silanols to condense, and annealed the top, and r²SCAN+rVV10 then chose among several forms. For this record DFT relaxed all but the 34 held atoms of the slab's 104 (Si₂₉H₁₄O₆₁), in a periodic cell of 12.05 by 12.04 Å at 91° (1.45 nm²) that is 25 Å high.", "dft": "Plane-wave PAW DFT, with a cutoff of 540 eV (around which the plane waves fade out), the Γ point alone, Gaussian smearing of 0.01 eV and a dipole correction. Each gas is one molecule in a box, at the same cutoff. Structures were converged on r²SCAN+rVV10's own forces, to 0.03 eV/Å unless a doubt says otherwise, by our optimiser, in which a learned potential only chooses the next point. Each energy is then a single point with a search for lower electronic states, magnetic ones included. The values in HSE06-D3(BJ), rev-vdW-DF2, RPBE and ωB97M-V are such single points on r²SCAN+rVV10's structures, and not those methods' own minima or saddles. RPBE has no dispersion term, so can put a state that dispersion binds, as it does a large adsorbed molecule, far too high.", "search": "Paths were searched with the potential PET-MAD (PET-MAD-S 1.6, learned from r²SCAN without spin), with D3(BJ) added. From 2 choices of reacting atoms it relaxed 230 poses with the bonds half made, tried to climb from 28 of them to saddles, and drove the bonds from 16 other starts, and found 40 paths, repeats included. 7 of the lowest paths were then tried in DFT. The record gives one that runs downhill from the gas if there is one, and otherwise the lowest, preferring those without side reactions. Each saddle has a negative curvature in DFT, and was followed down on both sides. A lower path, or another reaction altogether, may exist. Any barrier between the gas and the path's start wasn't searched for in DFT. Beside those counts, a second search from 40 new starts, with another learned potential, offered DFT two further paths. The lowest product was also sought by a second search, from new starts. Paths were only sought at the bonds that have a relay nearby, but products at any of the site's like bonds. DFT also relaxed an adsorbed form that an earlier search had met on this surface, for this step or another. That gave the adsorbed complex.", "clusters": "A value “on a cluster” is the slab's in ωB97M-V, plus the named method's less ωB97M-V's on H12O6Si3, which is cut from each structure around the reacting atoms, with H on its 6 cut bonds. A gas is its own cluster. Those runs are the DFT code's, all-electron and scalar-relativistic, with the functionals in x2c-TZVPPall with added diffuse functions, and with no counterpoise correction. CCSD(T) is on restricted Hartree–Fock orbitals, with a frozen core and frozen natural orbitals, in x2c-TZVPPall, and MP2 adds the step to x2c-QZVPPall with diffuse functions, without extrapolating. Whatever the cluster leaves out, such as most of a molecule's binding by dispersion, stays the hybrid's. As a test of the cut, the change from r²SCAN+rVV10 to ωB97M-V in the barrier differs by 0.11 eV between cluster and slab, or 8% of that value. The lowest product has a cluster of its own, around its reacting atoms and any other changed bonds, which is cut from the surface before the step too. No test of that cut is given.", "zero_point_terms": "They are harmonic, from the vibrations of 15 atoms at and around the reacting bonds, with all the others held.", "warnings": "The optimiser's points go through the program's interface for dynamics, which can warn of a trajectory's energy whenever the search jumps to an unrelated structure. A real change of electronic state at a given structure shows against its single point, and is then listed as a doubt."}, "known_errors": ["Where 17 saddles from the same search were set against experiments, mostly for small molecules on silicon and metals, r²SCAN+rVV10's energy from the gas was off by 0.38 eV on average (70% of their mean size), and too low in 16. Against seven measured activation energies of eliminations from silanes, halodisilanes and germanes in the gas, r²SCAN+rVV10 with zero-point terms was off by 0.18 eV on average (8%), and missed our mark on the changes between like reactions (0.28 eV off, or about 100% of their mean size). On those molecules ωB97M-V (7%) and CCSD(T) (5%) met our marks. The highest step of one atom's removal didn't predict the measured activation energies of eight whole etches of Si and SiO₂, and missed our mark. Three of those, all by halogens or their atoms, had a stage for which no path to a stable product was found, and the other five were off by 0.8 eV on average (about 80%).", "In a random 44 steps with a whole barrier, a harder search from another seed moved that by a mean 0.04 eV (3%), and lowered no highest saddle by over 0.05 eV, but in two it found only a barrier 0.3 or 0.5 eV (5 or 48%) higher. Of eight with a partial or stray path, it lowered one by 1.05 eV (75% of those barriers' mean). Of 11 with no barrier, it gave a saddle in one. ", "Energies are electronic ones, extrapolated to no smearing, with no zero-point, thermal or entropy terms and no spin–orbit coupling. They hold for this slab and coverage, and the slab's size wasn't varied for this case.", "A surface that earlier steps prepared may not be in its lowest form. "], "doubts": ["This is one patch of 1.5 nm² of one glass, whose sites differ from each other and from other patches'. It has strained small rings, and hollows about 5 Å deep.", "Some of these results are doubtful; see the notes after them."], "reacting_bonds": {"mechanism_searched": "The reacting Si atom gains OH, and the O atom from which it parts gains H. The proton goes by way of a neighbouring group of the surface, which takes it and gives up one of its own.", "site_and_mechanism": "by a relay", "bonds_to_form": ["Si72–O105", "O70–H106", "O60–H103"], "bonds_to_break": ["O105–H106", "O70–H103", "Si72–O60"]}, "outcome": "One saddle was found on the path. The step's largest rise is from the adsorbed complex to the products apart.", "values": [{"quantity": "barrier", "definition": "The energy of the saddle less that of the adsorbed complex. The path itself starts 0.54 eV above the latter, and no barrier between those two was calculated.", "eV": {"r²SCAN+rVV10": 1.38, "CCSD(T) on a cluster": 1.55, "HSE06-D3(BJ)": 1.45, "rev-vdW-DF2": 1.31, "RPBE": 1.42, "ωB97M-V": 1.47}, "agreement": "The slab's 4 methods with dispersion span 0.16 eV, or 12% of r²SCAN+rVV10's value.", "zero_point_term_to_add_eV": {"r²SCAN+rVV10": -0.09}}, {"quantity": "saddle's energy from the gas", "definition": "The energy of the saddle less that of the reactants apart. It's negative where the saddle lies below the gas's level.", "eV": {"r²SCAN+rVV10": 0.6, "CCSD(T) on a cluster": 0.85, "HSE06-D3(BJ)": 0.71, "rev-vdW-DF2": 0.57, "RPBE": 1.06, "ωB97M-V": 0.76}, "agreement": "The slab's 4 methods with dispersion agree on the sign, and span 0.19 eV, or 32% of r²SCAN+rVV10's value. RPBE, without dispersion, has the same sign as r²SCAN+rVV10.", "zero_point_term_to_add_eV": {"r²SCAN+rVV10": 0.03}}, {"quantity": "reverse barrier", "definition": "The energy of the saddle less that of the path's end.", "eV": {"r²SCAN+rVV10": 1.08, "CCSD(T) on a cluster": 1.32, "HSE06-D3(BJ)": 1.18, "rev-vdW-DF2": 1.1, "RPBE": 1.62, "ωB97M-V": 1.24}, "agreement": "The slab's 4 methods with dispersion span 0.16 eV, or 15% of r²SCAN+rVV10's value.", "zero_point_term_to_add_eV": {"r²SCAN+rVV10": -0.06}}, {"quantity": "largest rise", "definition": "Each method's own largest rise from one state to a later one, between the reactants and the products, among the states that it calculated. In r²SCAN+rVV10 it's from the adsorbed complex to the products apart.", "eV": {"r²SCAN+rVV10": 1.63, "CCSD(T) on a cluster": 1.55, "HSE06-D3(BJ)": 1.59, "rev-vdW-DF2": 1.45, "RPBE": 1.42, "ωB97M-V": 1.49}, "agreement": "The slab's 4 methods with dispersion span 0.18 eV, or 11% of r²SCAN+rVV10's value.", "zero_point_term_to_add_eV": {"r²SCAN+rVV10": -0.12}}, {"quantity": "adsorption energy", "definition": "The energy of the adsorbed complex less that of the reactants apart. It's negative where the gas binds, before it reacts. Only places near the reacting sites were searched.", "eV": {"r²SCAN+rVV10": -0.79, "CCSD(T) on a cluster": -0.7, "HSE06-D3(BJ)": -0.74, "rev-vdW-DF2": -0.74, "RPBE": -0.36, "ωB97M-V": -0.7}, "agreement": "The slab's 4 methods with dispersion agree on the sign, and span 0.09 eV, or 11% of r²SCAN+rVV10's value. RPBE, without dispersion, has the same sign as r²SCAN+rVV10.", "zero_point_term_to_add_eV": {"r²SCAN+rVV10": 0.12}}, {"quantity": "reaction energy", "definition": "The energy of the products apart less that of the reactants apart. It's negative where the step releases energy. The surface after was relaxed from this path's end, and may not be in its lowest form.", "eV": {"r²SCAN+rVV10": 0.84, "CCSD(T) on a cluster": 0.78, "HSE06-D3(BJ)": 0.85, "rev-vdW-DF2": 0.7, "RPBE": -0.24, "ωB97M-V": 0.79}, "agreement": "The slab's 4 methods with dispersion agree on the sign, and span 0.15 eV, or 18% of r²SCAN+rVV10's value. RPBE, without dispersion, has the opposite sign to r²SCAN+rVV10.", "zero_point_term_to_add_eV": {"r²SCAN+rVV10": 0.0}}, {"quantity": "reaction energy to the lowest product found", "definition": "The same equation's energy, to the lowest product of a separate search over sites and conformers, which a learned potential proposed and DFT relaxed. No path to that product was calculated. This case's series take this value. Its route or site: by a relay. In it O60 is bonded to H101 and Si46; O100 is bonded to H106 and Si79; H101 is bonded to O60; H106 is bonded to O100.", "eV": {"r²SCAN+rVV10": 0.75, "CCSD(T) on a cluster": 0.72, "HSE06-D3(BJ)": 0.77, "rev-vdW-DF2": 0.61, "RPBE": -0.26, "ωB97M-V": 0.71}, "agreement": "The slab's 4 methods with dispersion agree on the sign, and span 0.16 eV, or 21% of r²SCAN+rVV10's value. RPBE, without dispersion, has the opposite sign to r²SCAN+rVV10."}, {"quantity": "reaction energy before anything leaves", "definition": "The energy of the path's end less that of the reactants apart.", "eV": {"r²SCAN+rVV10": -0.48, "CCSD(T) on a cluster": -0.47, "HSE06-D3(BJ)": -0.47, "rev-vdW-DF2": -0.53, "RPBE": -0.56, "ωB97M-V": -0.48}, "agreement": "The slab's 4 methods with dispersion agree on the sign, and span 0.06 eV, or 13% of r²SCAN+rVV10's value. RPBE, without dispersion, has the same sign as r²SCAN+rVV10.", "zero_point_term_to_add_eV": {"r²SCAN+rVV10": 0.08}}, {"quantity": "desorption energy of what leaves", "definition": "The energy of the products apart less that of the path's end. It includes the surface's relaxation afterwards, and no barrier to it was searched for.", "eV": {"r²SCAN+rVV10": 1.32, "CCSD(T) on a cluster": 1.25, "HSE06-D3(BJ)": 1.32, "rev-vdW-DF2": 1.23, "RPBE": 0.32, "ωB97M-V": 1.27}, "agreement": "The slab's 4 methods with dispersion agree on the sign, and span 0.09 eV, or 7% of r²SCAN+rVV10's value. RPBE, without dispersion, has the same sign as r²SCAN+rVV10.", "zero_point_term_to_add_eV": {"r²SCAN+rVV10": -0.09}}], "rate_constants": {"about": "log₁₀ of rates in s⁻¹ over one saddle at one site, by harmonic transition-state theory. Each takes its method's energies, and r²SCAN+rVV10's quantum vibrations of the atoms that the zero-point terms cover, with those under 50 cm⁻¹ raised to that. The spread is that of the methods with dispersion. It isn't the whole error, since tunnelling, other paths, anharmonic motion and the other atoms' entropy are left out. None is given where a barrier is too low for the theory, or from a molecule that the method binds by under 3kT. They haven't been checked against measurements, and aren't rates of growth or etching.", "tables": [{"of": "From the gas over the saddle. It's for a free site and an ideal gas at 1 Torr, and holds while adsorbed molecules mostly desorb again. None is given where they would mostly fill the site. The products lie above this saddle, so the whole step can be far slower.", "rates": [{"celsius": 25, "log10_per_second": {"r²SCAN+rVV10": null, "CCSD(T) on a cluster": -12.8, "HSE06-D3(BJ)": null, "rev-vdW-DF2": null, "RPBE": -16.3, "ωB97M-V": -11.3}}, {"celsius": 250, "log10_per_second": {"r²SCAN+rVV10": -4.4, "CCSD(T) on a cluster": -6.8, "HSE06-D3(BJ)": -5.5, "rev-vdW-DF2": -4.1, "RPBE": -8.9, "ωB97M-V": -6.0}, "spread_in_decades": 2.7}, {"celsius": 600, "log10_per_second": {"r²SCAN+rVV10": -2.1, "CCSD(T) on a cluster": -3.6, "HSE06-D3(BJ)": -2.8, "rev-vdW-DF2": -2.0, "RPBE": -4.8, "ωB97M-V": -3.1}, "spread_in_decades": 1.6}]}, {"of": "From the adsorbed complex over the saddle. The molecule can desorb instead, so this doesn't rank gases by how readily they react. The products lie above this saddle, so the whole step can be far slower.", "rates": [{"celsius": 25, "log10_per_second": {"r²SCAN+rVV10": -9.6, "CCSD(T) on a cluster": -12.4, "HSE06-D3(BJ)": -10.7, "rev-vdW-DF2": -8.4, "RPBE": -10.2, "ωB97M-V": -11.0}, "spread_in_decades": 4.0}, {"celsius": 250, "log10_per_second": {"r²SCAN+rVV10": -0.4, "CCSD(T) on a cluster": -2.0, "HSE06-D3(BJ)": -1.0, "rev-vdW-DF2": 0.3, "RPBE": -0.7, "ωB97M-V": -1.2}, "spread_in_decades": 2.3}, {"celsius": 600, "log10_per_second": {"r²SCAN+rVV10": 4.4, "CCSD(T) on a cluster": 3.5, "HSE06-D3(BJ)": 4.1, "rev-vdW-DF2": 4.9, "RPBE": 4.2, "ωB97M-V": 4.0}, "spread_in_decades": 1.4}]}, {"of": "Backwards from the path's end over the saddle. The molecule can desorb instead, so this doesn't rank gases by how readily they react.", "rates": [{"celsius": 25, "log10_per_second": {"r²SCAN+rVV10": -5.8, "CCSD(T) on a cluster": -10.0, "HSE06-D3(BJ)": -7.6, "rev-vdW-DF2": -6.2, "RPBE": -15.0, "ωB97M-V": -8.7}, "spread_in_decades": 4.2}, {"celsius": 250, "log10_per_second": {"r²SCAN+rVV10": 1.3, "CCSD(T) on a cluster": -1.1, "HSE06-D3(BJ)": 0.3, "rev-vdW-DF2": 1.1, "RPBE": -3.9, "ωB97M-V": -0.3}, "spread_in_decades": 2.4}, {"celsius": 600, "log10_per_second": {"r²SCAN+rVV10": 5.0, "CCSD(T) on a cluster": 3.5, "HSE06-D3(BJ)": 4.4, "rev-vdW-DF2": 4.8, "RPBE": 1.8, "ωB97M-V": 4.0}, "spread_in_decades": 1.5}]}]}, "states": {"about": "All of these are r²SCAN+rVV10's, unless a key names another method. An atom's number is its place in the cell, and a bonded neighbour is any atom within about 1.3 times the sum of the covalent radii, which at a saddle can be a mere contact. Energies count from the surface before the step, with any arriving gas far away. An imaginary wavenumber is from DFT's curvature along a direction that the optimiser's model gave, so its size is a lower limit. Stiff vibrations are the harmonic ones above 1300 cm⁻¹, of the atoms around the reacting bonds alone. A slab's gap and edges are those of the whole thin slab at its k-points, surface states and underside included, so they aren't the material's own. Where a molecule has no bound empty level, its LUMO is a state of its box. The dipole is the whole cell's, and is positive where its positive end is on top.", "in_order": [{"state": "the surface before the step", "is": "a minimum", "lengths_Å": {"O60–H103": 2.84, "O70–H103": 0.98, "Si72–O60": 1.64}, "stiff_vibrations_per_cm": [3379, 3439, 3682, 3852], "bonded_neighbours_Å": {"O60": "Si46 1.61, Si72 1.64", "O70": "H103 0.98, Si79 1.60", "Si72": "O102 1.61, O94 1.62, O96 1.63, O60 1.64", "H103": "O70 0.98"}, "bader_charges_e": {"O60": -1.68, "O70": -1.5, "Si72": 3.34, "H103": 0.66}, "gap_eV": {"r²SCAN+rVV10": 6.21, "HSE06-D3(BJ)": 7.33}, "band_edges_from_the_vacuum_eV": {"r²SCAN+rVV10": {"highest_filled": -8.16, "lowest_empty": -1.95}, "HSE06-D3(BJ)": {"highest_filled": -9.09, "lowest_empty": -1.76}}, "dipole_e_Å": -0.5, "angles_deg": {"Si72–O60–Si46": 127}}, {"state": "the arriving gas", "is": "a molecule of H₂O", "lengths_Å": {"O105–H106": 0.96}, "stiff_vibrations_per_cm": [1642, 3811, 3913], "bonded_neighbours_Å": {"O105": "H106 0.96, H107 0.96", "H106": "O105 0.96"}, "bader_charges_e": {"O105": -1.13, "H106": 0.57}, "homo_lumo_gap_eV": {"r²SCAN+rVV10": 7.22, "HSE06-D3(BJ)": 7.97}}, {"state": "the adsorbed complex", "is": "a minimum off the path, the lowest that was found with the gas whole, which may lie at another site", "energy_eV": -0.79, "lengths_Å": {"O105–H106": 0.98, "H106–O98": 1.8, "O105–H93": 1.86}, "stiff_vibrations_per_cm": [1660, 3350, 3374, 3404, 3566, 3840, 3859], "bonded_neighbours_Å": {"H93": "O92 0.97", "O98": "H99 1.00, Si74 1.61", "O105": "H107 0.96, H106 0.98", "H106": "O105 0.98"}, "bader_charges_e": {"H93": 0.64, "O98": -1.5, "O105": -1.2, "H106": 0.63, "sum over the atoms from the gas": 0.02}, "gap_eV": {"r²SCAN+rVV10": 6.22, "HSE06-D3(BJ)": 7.36}, "dipole_e_Å": -0.36}, {"state": "the path's start", "is": "a minimum", "energy_eV": -0.25, "lengths_Å": {"Si72–O105": 3.39, "O70–H106": 1.93, "O60–H103": 1.96, "O105–H106": 0.97, "O70–H103": 0.97, "Si72–O60": 1.68}}, {"state": "the saddle", "is": "a saddle", "energy_eV": 0.6, "lengths_Å": {"Si72–O105": 1.78, "O70–H106": 1.31, "O60–H103": 1.09, "O105–H106": 1.1, "O70–H103": 1.36, "Si72–O60": 2.13}, "angles_deg": {"H106–O105–Si72": 115, "O60–Si72–O105": 81, "O105–H106–O70": 160, "H103–O70–H106": 82, "O70–H103–O60": 159, "Si72–O60–H103": 103}, "imaginary_wavenumber_per_cm": 332, "stiff_vibrations_per_cm": [1315, 1518, 1698, 1957, 3342, 3741, 3798, 3845], "bonded_neighbours_Å": {"O60": "H103 1.09, Si46 1.63, Si72 2.13", "O70": "Si79 1.58", "Si72": "O96 1.64, O102 1.65, O94 1.66, O105 1.78, O60 2.13", "H103": "O60 1.09", "O105": "H107 0.99, H106 1.10, Si72 1.78", "H106": "O105 1.10"}, "bader_charges_e": {"O60": -1.54, "O70": -1.53, "Si72": 3.31, "H103": 0.66, "O105": -1.41, "H106": 0.67}, "gap_eV": {"r²SCAN+rVV10": 5.88, "HSE06-D3(BJ)": 6.99}, "dipole_e_Å": -0.41}, {"state": "the path's end", "is": "a minimum", "energy_eV": -0.48, "lengths_Å": {"Si72–O105": 1.65, "O70–H106": 0.97, "O60–H103": 0.98, "O105–H106": 1.94, "O70–H103": 1.72, "Si72–O60": 3.5}, "stiff_vibrations_per_cm": [3421, 3593, 3604, 3641, 3774, 3877], "bonded_neighbours_Å": {"O60": "H103 0.98, Si46 1.61", "O70": "H106 0.97, Si79 1.61", "Si72": "O96 1.61, O102 1.62, O105 1.65, O94 1.65", "H103": "O60 0.98", "O105": "H107 0.97, Si72 1.65", "H106": "O70 0.97"}, "bader_charges_e": {"O60": -1.48, "O70": -1.48, "Si72": 3.33, "H103": 0.65, "O105": -1.47, "H106": 0.66}, "gap_eV": {"r²SCAN+rVV10": 6.12, "HSE06-D3(BJ)": 7.24}, "dipole_e_Å": -0.14}, {"state": "the surface after the step", "is": "a minimum", "lengths_Å": {"O70–H106": 0.96, "O60–H103": 0.97, "O70–H103": 1.82}, "stiff_vibrations_per_cm": [3619, 3861], "bonded_neighbours_Å": {"O60": "H103 0.97, Si46 1.60", "O70": "H106 0.96, Si79 1.63", "H103": "O60 0.97", "H106": "O70 0.96"}, "bader_charges_e": {"O60": -1.48, "O70": -1.43, "H103": 0.65, "H106": 0.62}, "gap_eV": {"r²SCAN+rVV10": 6.31, "HSE06-D3(BJ)": 7.32}, "band_edges_from_the_vacuum_eV": {"r²SCAN+rVV10": {"highest_filled": -7.84, "lowest_empty": -1.54}, "HSE06-D3(BJ)": {"highest_filled": -8.76, "lowest_empty": -1.44}}, "dipole_e_Å": -0.09}, {"state": "the leaving gas", "is": "a molecule of SiH₄O₄", "lengths_Å": {"Si72–O105": 1.63}, "stiff_vibrations_per_cm": [3885, 3886, 3887, 3888], "bonded_neighbours_Å": {"Si72": "O102 1.63, O105 1.63, O96 1.63, O94 1.63", "O105": "H107 0.96, Si72 1.63"}, "bader_charges_e": {"Si72": 3.33, "O105": -1.43}, "homo_lumo_gap_eV": {"r²SCAN+rVV10": 7.24, "HSE06-D3(BJ)": 7.96}}]}, "structures": {"about": "Positions in Å of the reacting groups and the atoms that hold them, with the vacuum along +z. The minima and saddles are r²SCAN+rVV10's. The slab is periodic in its plane, so two bonded atoms may be printed a cell apart.", "the path's start": "Si46 7.57 7.12 11.96; O60 7.50 6.06 13.19; O70 9.69 7.09 14.77; Si72 6.22 5.73 14.23; Si79 11.22 6.54 14.83; O94 6.94 5.36 15.64; H95 7.17 6.18 16.15; O96 5.27 4.55 13.67; H97 5.69 3.69 13.56; O102 5.22 7.01 14.44; H103 9.03 6.53 14.32; H104 4.28 6.79 14.42; O105 7.63 7.76 16.55; H106 8.48 7.81 16.09; H107 7.11 8.48 16.18", "the saddle": "Si46 7.65 7.09 11.97; O60 7.89 6.10 13.24; O70 9.64 6.91 14.69; Si72 6.38 6.35 14.72; Si79 11.17 6.54 14.85; O94 7.00 5.39 15.92; H95 7.55 5.84 16.56; O96 5.57 5.26 13.81; H97 6.07 4.47 13.58; O102 5.10 7.33 15.04; H103 8.81 6.34 13.78; H104 4.26 6.95 14.75; O105 7.45 7.70 15.18; H106 8.53 7.50 15.06; H107 7.18 8.64 15.04", "the path's end": "Si46 7.68 7.06 11.93; O60 8.01 5.81 12.90; O70 9.65 6.86 14.72; Si72 5.83 6.36 15.58; Si79 11.22 6.53 14.91; O94 6.12 5.31 16.81; H95 6.35 5.67 17.66; O96 5.69 5.43 14.27; H97 6.50 5.27 13.75; O102 4.44 7.19 15.75; H103 8.69 6.01 13.57; H104 3.76 7.02 15.08; O105 7.09 7.42 15.63; H106 8.97 7.06 15.38; H107 6.92 8.33 15.34"}, "notes_on_the_results": {"doubts": ["The path's start lies 0.54 eV above the adsorbed complex. No path up to it was converged, so a higher saddle may lie there."]}, "run_times": ["search for the lowest product with the learned potential PET-MAD and D3(BJ), 3 runs (104 to 107 atoms): 358 to 434 s each on 16 vCPUs (Intel Xeon).", "r²SCAN+rVV10 relaxation, with the learned potential PET-MAD choosing the steps, 18 runs (98 to 107 atoms): 31 to 256 s each on 16 vCPUs (AMD EPYC, Intel Xeon, Intel Xeon Platinum 8375C).", "r²SCAN+rVV10 single point, with a search for lower electronic states, 21 runs (98 to 107 atoms): 41 to 248 s each on 16 vCPUs (AMD EPYC, Intel Xeon, Intel Xeon 6975P-C).", "r²SCAN+rVV10 relaxation of a molecule in the DFT code, with the learned potential PET-MAD choosing the steps, 3 runs (3 to 9 atoms): 9 to 81 s each on 8 vCPUs (AMD EPYC, Intel Xeon).", "r²SCAN+rVV10 single point of a molecule in the DFT code, with a search for lower electronic states, 3 runs (3 to 9 atoms): 13 to 60 s each on 8 vCPUs (AMD EPYC, Intel Xeon).", "relaxations with the learned potential PET-MAD and D3(BJ) (104 atoms): 486 s on 8 vCPUs (AMD EPYC).", "search for the step's paths with the learned potential PET-MAD and D3(BJ) (107 atoms): 3,293 s on 16 vCPUs (Intel Xeon).", "starts for a second search with the learned potential PET-MAD and D3(BJ) (107 atoms): 385 s on 8 vCPUs (AMD EPYC).", "searches for saddles and their ends with a learned potential, and not DFT (107 atoms): 41 s on one shared H100.", "single points on a second search's paths with the learned potential PET-MAD and D3(BJ) (107 atoms): 238 s on 4 vCPUs (Intel Xeon).", "r²SCAN+rVV10 search for saddles and their ends in the DFT code, with the learned potential PET-MAD choosing the steps (107 atoms): 917 s on 16 vCPUs (AMD EPYC).", "first guesses at the step's saddles with the learned potential PET-MAD and D3(BJ) (107 atoms): 440 s on 16 vCPUs (AMD EPYC).", "relaxations with a learned potential, and not DFT (98 atoms): 25 s on one shared H100.", "checks of the proposed structures with the learned potential PET-MAD and D3(BJ) (107 atoms): 104 s on 8 vCPUs (AMD EPYC).", "rev-vdW-DF2 single point, with a search for lower electronic states, 2 runs (98 to 104 atoms): 73 to 134 s each on 16 vCPUs (Intel Xeon).", "RPBE single point, with a search for lower electronic states, 2 runs (98 to 104 atoms): 21 to 28 s each on 16 vCPUs (AMD EPYC, Intel Xeon 6975P-C).", "HSE06-D3(BJ) single point, with a search for lower electronic states, 2 runs (98 to 104 atoms): 385 to 545 s each on 16 vCPUs (Intel Xeon, Intel Xeon Platinum 8375C).", "ωB97M-V single point, with a search for lower electronic states, 2 runs (98 to 104 atoms): 641 to 703 s each on 16 vCPUs (Intel Xeon, Intel Xeon 6975P-C).", "rev-vdW-DF2 single point of a molecule in the DFT code, with a search for lower electronic states, 2 runs (3 to 9 atoms): 9 to 74 s each on 8 vCPUs (AMD EPYC, Intel Xeon).", "RPBE single point of a molecule in the DFT code, with a search for lower electronic states, 2 runs (3 to 9 atoms): 6 to 48 s each on 8 vCPUs (AMD EPYC, Intel Xeon).", "HSE06-D3(BJ) single point of a molecule in the DFT code, with a search for lower electronic states, 2 runs (3 to 9 atoms): 11 to 111 s each on 8 vCPUs (AMD EPYC, Intel Xeon).", "ωB97M-V single point of a molecule in the DFT code, with a search for lower electronic states, 2 runs (3 to 9 atoms): 30 to 120 s each on 8 vCPUs (AMD EPYC, Intel Xeon).", "rev-vdW-DF2 single points on 4 structures in the DFT code, with a search for lower electronic states (107 atoms): 116 s on 16 vCPUs (AMD EPYC).", "RPBE single points on 4 structures in the DFT code, with a search for lower electronic states (107 atoms): 67 s on 16 vCPUs (AMD EPYC).", "HSE06-D3(BJ) single points on 4 structures in the DFT code, with a search for lower electronic states (107 atoms): 59 s on one H100.", "ωB97M-V single points on 4 structures in the DFT code, with a search for lower electronic states (107 atoms): 83 s on one H100.", "r²SCAN+rVV10 force constants by finite differences in the DFT code, 5 runs (98 to 107 atoms): 533 to 1,537 s each on 16 vCPUs (AMD EPYC, Intel Xeon, Intel Xeon Platinum 8259CL).", "r²SCAN+rVV10 force constants by finite differences in the DFT code, 2 runs (3 to 9 atoms): 32 to 638 s each on 8 vCPUs (AMD EPYC, Intel Xeon).", "single points of a molecule or a capped cluster in HSE06-D3(BJ), ωB97M-V, r²SCAN+rVV10, in a triple-zeta basis, in the DFT code, 9 runs (3 to 21 atoms): 2 to 43 s each on 8 vCPUs (AMD EPYC, AMD EPYC 9755, Intel Xeon).", "CCSD(T) of a molecule or a capped cluster in a triple-zeta basis, with MP2 in a quadruple-zeta one, in the DFT code, 5 runs (18 to 21 atoms): 77 to 286 s each on 16 vCPUs (AMD EPYC, AMD EPYC 9755, Intel Xeon).", "CCSD(T) of a molecule or a capped cluster in a triple-zeta basis, with MP2 in a quadruple-zeta one, in the DFT code, 4 runs (3 to 12 atoms): 3 to 83 s each on 8 vCPUs (AMD EPYC, AMD EPYC 9755, Intel Xeon)."]}